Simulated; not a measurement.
{"material": "amorphous SiO₂/largely crystalline HfO₂ with an oxide layer of 75% Li and 25% Ca", "family": "dipole layers between amorphous silica and largely crystalline hafnia", "design": {"dopant": "Li", "codopant": "Ca", "share": 25}, "added_cations_1e14_per_cm2": {"Ca": 1.81, "Li": 5.44}, "method": "Learned potentials made this structure. NEP89 quenched the two films, and PET-MAD relaxed them, and then, with every mass set to 25 u, melted the middle of the stack at 5000 K, held it at 3200 K for 4.5 ps, cooled it to 1400 K in 9 ps and then to 100 K, and relaxed it. r²SCAN at 500 eV (PAW, Γ point, dipole correction) then relaxed it for up to 12 steps, towards 0.12 eV/Å. Atoms tagged 0 stayed where the potentials put them, and those tagged 2 moved as one body. The undoped stacks' and crystalline oxides' values were calculated beforehand in the DFT code, with the same PAW files. A threshold shift is the vacuum step of a blank, which is the same stack with a layer of HfO₂, less this stack's.", "check_against_measurements": "This method missed its check: for six elements, differences between mean shifts were 0.32 V off, where 0.25 was allowed and predicting no change gives 0.44. That supports a large change's direction, and not its size. The other quantities are unchecked. No measured shift was compared for Ca. No measured shift was compared for Li.", "limits": "There is no silicon channel, gate metal or fixed charge, and the layer was put at the interface by hand. The potentials have no explicit long-range electrostatics. PET-MAD's energies favour large dipoles more than r²SCAN's do, so it probably exaggerates differences between layers. The slab's free faces can set its gap. The melt's height is fixed by an assumed volume for each oxide, which the added thickness mostly repeats.", "note": "This is one small glass. Its step scatters from glass to glass by 0.6 to 1.2 V, depending on the layer, so only the mean of many is a prediction. A state's shares are as the DFT code divides it among the atoms, and another division would give other shares.", "zero_of_the_shifts": "The blank only adds HfO₂ to HfO₂, which should shift nothing, yet its vacuum step lies 0.26 ± 0.05 V from that of the stack with no layer, for an unknown cause. So the zero of these shifts is unsure by about that much, and those from the blank were mostly more negative than the measured ones.", "threshold_shift_of_all_cells_V": {"mean": -0.872, "standard_error": 0.086, "cells": 127, "mean_from_the_stack_with_no_layer": -0.613}, "r2SCAN": {"vacuum_step_hafnia_less_silica_eV": 0.328, "slab_gap_eV": 4.045, "highest_filled_state_shares": {"O": 0.94, "Si": 0.0, "Hf": 0.05, "Li": 0.01, "Ca": 0.0}, "lowest_empty_state_shares": {"O": 0.65, "Si": 0.22, "Hf": 0.04, "Li": 0.03, "Ca": 0.05}, "threshold_shift_V": -0.782, "largest_force_left_eV_per_angstrom": 0.102, "dopants": {"Ca": {"effective_coordination_number": 3.78, "oxygen_bond_angstrom": 2.263, "share_of_its_oxygens_on_Si": 0.75, "share_of_its_oxygens_on_Hf": 0.5}, "Li": {"effective_coordination_number": 3.41, "oxygen_bond_angstrom": 1.985, "share_of_its_oxygens_on_Si": 0.55, "share_of_its_oxygens_on_Hf": 0.65}}, "Si_O_Si_bridges": 42, "oxygens_on_one_Si": 13, "O_O_bonds": 0}, "structure_from_the_learned_potentials": {"cell_angstrom": [10.5, 10.5, 28.0], "elements": "O O Si Si Si O O O Si O O Si O O Si O Si O Si Si O O O O O Si O Si O O O O Si O Si Si O O Si O O O O Si O O O O O O Si O O Si O O O O O O Si O Si O Si Si O O O Si Si O O O O O O O Hf O O Hf O Hf O Hf Hf O Hf O Hf Hf O O Hf O O O Hf O O O O O O Hf O O Hf O O Hf O O Hf O Hf O Hf O Hf Hf Hf O Hf O Hf O O O Hf O O O O O O O O O Hf O O Hf Li Li Ca O Li Li Ca O Li Li O O O", "tags": "1110001110011001101110100001111000000010001001111010111100111110101110002211112111212211122112112221222112211121111121111221221112121211221111121111111111111", "positions_angstrom": [[5.663, 0.453, 11.089], [9.965, 1.108, 9.976], [0.835, 6.698, 11.087], [5.177, 0.056, 6.919], [10.236, 8.836, 7.304], [8.065, 0.122, 8.618], [2.011, 2.078, 10.374], [0.615, 1.104, 12.392], [6.93, 3.327, 10.986], [1.141, 4.42, 7.698], [4.697, 5.555, 5.738], [0.769, 4.035, 12.44], [8.003, 4.541, 10.544], [2.021, 5.082, 5.333], [1.091, 3.98, 6.132], [9.938, 9.514, 11.472], [5.97, 10.443, 16.981], [6.965, 6.523, 6.881], [9.313, 10.049, 10.021], [4.627, 3.944, 9.271], [1.082, 6.258, 9.51], [5.476, 10.496, 8.482], [7.725, 9.916, 10.614], [4.266, 1.364, 6.52], [8.49, 2.088, 6.889], [3.159, 6.142, 5.864], [2.283, 10.496, 5.548], [6.67, 0.434, 9.713], [1.662, 7.9, 11.627], [0.029, 3.354, 11.139], [3.369, 10.387, 10.197], [9.384, 10.019, 6.509], [2.674, 8.983, 6.062], [4.204, 9.258, 6.639], [2.622, 1.268, 6.532], [8.585, 3.684, 6.545], [8.774, 4.814, 7.726], [2.877, 6.382, 7.451], [3.041, 1.276, 9.438], [6.706, 0.15, 6.312], [2.934, 7.616, 5.18], [1.292, 8.655, 6.893], [8.694, 0.618, 13.255], [8.154, 0.487, 7.04], [1.854, 2.555, 5.953], [6.669, 8.614, 13.568], [3.232, 4.765, 9.426], [7.224, 3.014, 12.525], [7.006, 6.738, 11.655], [9.471, 7.399, 7.112], [5.942, 7.643, 12.491], [7.084, 4.106, 5.954], [8.087, 6.813, 9.269], [0.548, 1.788, 10.947], [7.081, 2.102, 9.903], [4.921, 8.443, 11.492], [10.009, 3.853, 5.699], [5.543, 4.683, 8.102], [3.756, 10.365, 12.875], [9.7, 6.478, 11.288], [8.202, 6.176, 10.752], [5.137, 6.657, 13.56], [10.095, 10.377, 12.855], [2.164, 1.002, 8.092], [4.372, 10.031, 11.454], [2.068, 5.464, 8.514], [1.441, 5.441, 12.01], [4.215, 2.381, 9.091], [5.43, 4.024, 10.714], [8.352, 6.4, 7.744], [6.032, 5.204, 6.628], [10.206, 9.215, 8.885], [9.291, 3.294, 21.176], [1.786, 10.155, 20.557], [9.742, 1.635, 19.16], [1.924, 6.92, 17.001], [6.709, 9.459, 15.943], [9.429, 3.474, 17.457], [3.228, 8.555, 21.005], [7.406, 8.882, 19.171], [10.247, 3.986, 13.68], [6.067, 7.336, 18.766], [9.87, 8.639, 22.82], [5.6, 3.599, 19.571], [1.816, 1.56, 22.482], [2.997, 1.519, 20.819], [8.759, 1.592, 17.085], [4.882, 5.645, 19.858], [5.757, 7.746, 15.359], [4.045, 3.337, 20.971], [8.603, 1.376, 20.971], [0.542, 10.443, 18.833], [3.072, 8.079, 19.13], [6.727, 4.711, 21.716], [5.902, 10.438, 19.893], [10.15, 2.048, 15.375], [9.682, 6.989, 20.934], [7.129, 7.702, 22.747], [5.853, 6.575, 21.795], [2.188, 10.273, 17.425], [9.796, 10.13, 20.68], [1.421, 3.511, 20.682], [1.897, 8.607, 22.635], [7.151, 4.611, 18.691], [1.721, 3.38, 17.075], [0.543, 6.881, 22.395], [1.64, 6.77, 20.697], [1.887, 1.718, 19.015], [3.214, 5.196, 17.101], [2.157, 5.07, 18.88], [1.809, 4.986, 22.705], [3.279, 1.759, 17.401], [4.812, 0.856, 16.352], [9.704, 6.473, 17.299], [1.398, 3.085, 15.039], [0.152, 8.546, 18.749], [8.636, 5.198, 20.936], [3.987, 8.66, 15.337], [0.541, 3.406, 18.789], [4.572, 6.755, 17.072], [0.675, 6.681, 18.695], [2.94, 5.131, 20.996], [0.428, 3.343, 22.376], [5.158, 9.33, 17.99], [8.299, 8.498, 21.342], [9.812, 1.378, 22.663], [3.155, 8.513, 17.229], [10.053, 5.052, 19.416], [7.579, 1.575, 15.487], [7.296, 10.292, 21.339], [8.478, 2.776, 14.171], [9.832, 5.169, 22.716], [9.844, 10.458, 17.127], [5.313, 8.346, 20.558], [7.338, 6.755, 20.301], [7.012, 6.916, 16.881], [3.858, 6.722, 22.057], [4.224, 10.479, 21.243], [2.078, 3.287, 13.046], [6.778, 2.031, 20.28], [8.26, 5.174, 17.067], [4.487, 1.389, 19.12], [2.542, 1.573, 15.405], [0.604, 10.228, 22.269], [9.505, 3.853, 9.53], [7.837, 10.229, 14.697], [3.659, 4.927, 13.057], [0.319, 9.628, 14.069], [3.993, 0.617, 14.587], [8.926, 8.524, 17.753], [2.314, 8.78, 13.505], [4.376, 3.608, 17.781], [0.537, 0.204, 15.612], [7.202, 10.361, 12.328], [7.947, 4.339, 15.292], [6.986, 0.743, 17.974], [2.854, 4.723, 15.183]]}, "structure_after_r2SCAN": {"cell_angstrom": [10.5, 10.5, 28.0], "elements": "O O Si Si Si O O O Si O O Si O O Si O Si O Si Si O O O O O Si O Si O O O O Si O Si Si O O Si O O O O Si O O O O O O Si O O Si O O O O O O Si O Si O Si Si O O O Si Si O O O O O O O Hf O O Hf O Hf O Hf Hf O Hf O Hf Hf O O Hf O O O Hf O O O O O O Hf O O Hf O O Hf O O Hf O Hf O Hf O Hf Hf Hf O Hf O Hf O O O Hf O O O O O O O O O Hf O O Hf Li Li Ca O Li Li Ca O Li Li O O O", "tags": "1110001110011001101110100001111000000010001001111010111100111110101110002211112111212211122112112221222112211121111121111221221112121211221111121111111111111", "positions_angstrom": [[5.603, 0.402, 11.076], [9.932, 1.125, 9.929], [0.762, 6.716, 11.041], [5.177, 0.056, 6.919], [10.236, 8.836, 7.304], [8.065, 0.122, 8.618], [1.988, 1.97, 10.454], [0.368, 1.205, 12.434], [6.859, 3.319, 10.94], [1.141, 4.42, 7.698], [4.697, 5.555, 5.738], [0.613, 4.08, 12.381], [7.951, 4.518, 10.511], [2.021, 5.082, 5.333], [1.091, 3.98, 6.132], [9.881, 9.565, 11.45], [5.55, 10.392, 16.906], [6.965, 6.523, 6.881], [9.273, 10.064, 9.985], [4.597, 3.934, 9.247], [1.055, 6.251, 9.482], [5.476, 10.496, 8.482], [7.678, 9.874, 10.578], [4.266, 1.364, 6.52], [8.49, 2.088, 6.889], [3.159, 6.142, 5.864], [2.283, 10.496, 5.548], [6.628, 0.411, 9.719], [1.573, 7.947, 11.526], [0.007, 3.395, 11.014], [3.355, 10.316, 10.102], [9.384, 10.019, 6.509], [2.674, 8.983, 6.062], [4.204, 9.258, 6.639], [2.622, 1.268, 6.532], [8.585, 3.684, 6.545], [8.774, 4.814, 7.726], [2.877, 6.382, 7.451], [3.01, 1.25, 9.453], [6.706, 0.15, 6.312], [2.934, 7.616, 5.18], [1.292, 8.655, 6.893], [8.46, 0.559, 13.227], [8.154, 0.487, 7.04], [1.854, 2.555, 5.953], [6.479, 8.571, 13.523], [3.209, 4.75, 9.417], [7.083, 2.998, 12.473], [6.932, 6.686, 11.644], [9.471, 7.399, 7.112], [5.821, 7.576, 12.436], [7.084, 4.106, 5.954], [8.032, 6.808, 9.255], [0.475, 1.801, 10.95], [7.025, 2.082, 9.877], [4.86, 8.381, 11.384], [10.009, 3.853, 5.699], [5.543, 4.683, 8.102], [3.639, 10.291, 12.786], [9.628, 6.484, 11.251], [8.135, 6.155, 10.732], [4.96, 6.608, 13.473], [9.899, 10.411, 12.852], [2.164, 1.002, 8.092], [4.306, 9.958, 11.389], [2.068, 5.464, 8.514], [1.329, 5.485, 12.015], [4.165, 2.372, 9.088], [5.383, 4.025, 10.676], [8.352, 6.4, 7.744], [6.032, 5.204, 6.628], [10.206, 9.215, 8.885], [8.826, 3.231, 21.072], [1.32, 10.092, 20.453], [9.306, 1.581, 19.064], [1.518, 6.848, 16.896], [6.323, 9.44, 15.869], [9.006, 3.421, 17.362], [2.762, 8.492, 20.901], [6.955, 8.824, 19.07], [10.021, 3.981, 13.559], [5.602, 7.293, 18.686], [9.404, 8.576, 22.716], [5.175, 3.56, 19.522], [1.35, 1.497, 22.378], [2.531, 1.455, 20.715], [8.327, 1.535, 17.025], [4.428, 5.601, 19.761], [5.433, 7.711, 15.288], [3.58, 3.274, 20.867], [8.137, 1.313, 20.867], [0.089, 10.378, 18.732], [2.631, 8.021, 19.015], [6.261, 4.648, 21.612], [5.433, 10.376, 19.816], [9.827, 2.037, 15.326], [9.216, 6.926, 20.83], [6.663, 7.638, 22.643], [5.388, 6.512, 21.691], [1.739, 10.21, 17.307], [9.331, 10.067, 20.576], [0.955, 3.448, 20.578], [1.431, 8.543, 22.531], [6.734, 4.528, 18.613], [1.342, 3.335, 16.969], [0.077, 6.818, 22.291], [1.174, 6.707, 20.593], [1.44, 1.665, 18.902], [2.84, 5.15, 17.05], [1.71, 5.007, 18.784], [1.343, 4.923, 22.601], [2.874, 1.709, 17.321], [4.421, 0.827, 16.27], [9.285, 6.439, 17.188], [1.086, 3.035, 14.95], [-0.28, 8.483, 18.655], [8.17, 5.135, 20.832], [3.634, 8.582, 15.25], [0.117, 3.361, 18.674], [4.176, 6.721, 17.006], [0.245, 6.624, 18.585], [2.474, 5.068, 20.892], [-0.038, 3.28, 22.272], [4.717, 9.289, 17.888], [7.833, 8.435, 21.238], [9.346, 1.315, 22.559], [2.722, 8.454, 17.117], [9.604, 4.998, 19.308], [7.219, 1.588, 15.384], [6.83, 10.228, 21.235], [8.228, 2.79, 14.148], [9.367, 5.106, 22.612], [9.4, 10.402, 17.018], [4.847, 8.283, 20.454], [6.871, 6.697, 20.203], [6.613, 6.864, 16.803], [3.392, 6.659, 21.953], [3.758, 10.416, 21.139], [1.887, 3.289, 12.992], [6.304, 1.964, 20.2], [7.86, 5.13, 16.996], [4.014, 1.293, 19.029], [2.187, 1.504, 15.297], [0.138, 10.165, 22.165], [9.39, 3.742, 9.495], [7.501, 10.249, 14.666], [3.497, 4.856, 13.108], [0.142, 9.651, 14.041], [3.697, 0.618, 14.494], [8.486, 8.434, 17.615], [2.099, 8.806, 13.432], [3.965, 3.546, 17.736], [0.25, 0.176, 15.621], [7.062, 10.198, 12.298], [7.617, 4.368, 15.179], [6.559, 0.702, 17.89], [2.584, 4.661, 15.138]]}, "run_times": ["melt and quench of 2 cells with the learned potential PET-MAD, 64 runs (157 atoms): 1,968 to 5,883 s each on 4 vCPUs (AMD EPYC, Intel Xeon).", "r²SCAN relaxation, 127 runs (157 atoms): 94 to 970 s each on 16 vCPUs (AMD EPYC, Intel Xeon).", "HSE06 single point, 4 runs (157 atoms): 369 to 795 s each on 16 vCPUs (AMD EPYC, Intel Xeon)."]}